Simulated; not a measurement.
{"formula": "LiGaCl4", "space_group": "P2_1/c", "property": "Seebeck coefficient against doping and temperature", "of": {"carriers": "holes"}, "method": {"name": "Boltzmann equation at a constant relaxation time, on HSE06's bands with spin–orbit coupling, as our own script fitted them to its levels and r²SCAN's", "program": "The DFT code and BoltzTraP2 26.3.1", "known_error": "In our only tests with gaps over 1 eV in r²SCAN, on three oxides and TiCoSb, whose gaps reach 2.2 eV, it fell short of all 14 measured coefficients, typically by a third. Our checks add no k-points between the lines that a note describes, so a value can occasionally be off by several times what they show, above all where many bands cross near an edge, as in a supercell."}, "notes": ["Each mass is that of one parabolic band with as many holes and the same conductivity or Seebeck coefficient.", "The values without an axis are for grains of all orientations side by side. In so low a symmetry the axes are the conductivity's principal ones, which are found anew at each doping and temperature.", "While one sign of carrier conducts, the coefficient depends on how the relaxation time changes with energy, and not on its length. The second set of values has scattering in proportion to the density of states, which in doped crystals missed measurements by more, nearly always falling short, and sometimes had the wrong sign.", "Doping only moves the Fermi level in the static crystal's bands, which is crude at 10²¹ per cm³. Phonon drag and polarons are left out, and whether the crystal can be so doped or so heated isn't calculated.", "The remaining notes are on the crystal's structure and ground state.", "The gap of a halide in r²SCAN is typically 25 to 35% too narrow, by our tests."], "caution": "Some of these results are doubtful; see the notes after them.", "structure": {"cell": {"a": 7.026, "b": 6.546, "c": 12.919, "beta": 92.95}, "sites": [["Li", "4e", 0.1488, 0.019, 0.3683], ["Ga", "4e", 0.2987, 0.1734, 0.6021], ["Cl", "4e", 0.0699, 0.1894, 0.1903], ["Cl", "4e", 0.1871, 0.6358, 0.0674], ["Cl", "4e", 0.3096, 0.1819, 0.9509], ["Cl", "4e", 0.432, 0.6767, 0.8086]], "relaxed_in": "r²SCAN", "starting_structure": "a calculated one from the Materials Project"}, "values": {"net_doping_per_cm3": [1e+18, 1e+19, 1e+20, 1e+21], "seebeck_coefficient_microvolt_per_K": {"300 K": [707, 509, 316, 151], "600 K": [801, 603, 405, 212], "900 K": [841, 643, 444, 247]}, "seebeck_coefficient_with_scattering_by_density_of_states_microvolt_per_K": {"300 K": [609, 411, 219, 72], "600 K": [728, 530, 333, 148], "900 K": [788, 590, 392, 198]}, "seebeck_coefficient_by_axis_microvolt_per_K": {"best conducting": {"300 K": [679, 481, 290, 155], "600 K": [799, 601, 404, 206], "900 K": [841, 642, 444, 248]}, "second": {"300 K": [736, 538, 342, 143], "600 K": [800, 602, 404, 215], "900 K": [835, 636, 438, 240]}, "third": {"300 K": [725, 527, 334, 161], "600 K": [null, null, null, null], "900 K": [null, null, null, null]}}, "conductivity_over_relaxation_time_1e18_per_ohm_m_s": {"300 K": [0.0046, 0.046, 0.45, 3.7], "600 K": [0.0028, 0.028, 0.28, 2.5], "900 K": [0.002, 0.02, 0.19, 1.8]}, "conductivity_over_relaxation_time_by_axis_1e18_per_ohm_m_s": {"best conducting": {"300 K": [0.0069, 0.068, 0.64, 5.2], "600 K": [0.0037, 0.037, 0.37, 3.4], "900 K": [0.0026, 0.026, 0.26, 2.4]}, "second": {"300 K": [0.0055, 0.055, 0.55, 4.5], "600 K": [0.0037, 0.037, 0.37, 3.3], "900 K": [0.0025, 0.025, 0.25, 2.3]}, "third": {"300 K": [0.0016, 0.016, 0.15, 1.3], "600 K": [null, null, null, null], "900 K": [null, null, null, null]}}, "fermi_level_below_the_valence_band_top_eV": {"300 K": [-0.15, -0.09, -0.03, 0.05], "600 K": [-0.37, -0.25, -0.13, 0.0], "900 K": [-0.61, -0.43, -0.26, -0.07]}, "conductivity_mass_in_electron_masses": {"300 K": [6.1, 6.1, 6.3, 7.7], "600 K": [10, 10, 10, 11], "900 K": [14, 14, 14, 15]}, "seebeck_mass_in_electron_masses": {"300 K": [5.2, 5.2, 5.4, 6.1], "600 K": [5.4, 5.4, 5.4, 5.3], "900 K": [4.9, 4.9, 4.9, 4.8]}, "highest_power_factor_over_relaxation_time_1e10_W_per_m_K2_s": {"300 K": 8.3, "600 K": 11, "900 K": 11}, "doping_at_that_power_factor_per_cm3": {"300 K": 1e+21, "600 K": 1e+21, "900 K": 1e+21}, "seebeck_coefficient_at_that_power_factor_microvolt_per_K": {"300 K": 151, "600 K": 212, "900 K": 247}, "gap_of_these_bands_eV": 6.03}, "ground_state": {"method": "r²SCAN", "program": "dft", "energy_above_hull_meV_per_atom": 0, "magnetic_order": "none"}, "notes_on_the_results": {"notes": ["The holes are so heavy that they may hop rather than move in bands, which the calculation assumes.", "The bands are r²SCAN's, corrected by a fit to HSE06's own levels at 35 k-points. Near the edges the fit misses a point that is left out of it by about 3 meV, on average.", "The bands have a gap of 6.03 eV, against a gap of 5.17 eV in r²SCAN with spin–orbit coupling.", "The sums count the calculated bands' states within 1.2 eV of the band edges, with BoltzTraP2's limit on the Fermi function's argument (fd._FD_XMAX) set to 60. For the second set, our script finds the mean squared velocity at each energy in bins of 0.005 meV, on up to eight randomly shifted k-meshes.", "BoltzTraP2 interpolated the bands from 458 k-points that symmetry leaves distinct, and misses further points near the edges by about 1 meV. The crystal's lattice planes lie up to 12.9 Å apart, so each k-point near a band edge was put on a line of 16 across the zone, at right angles to those planes. As a check, the sums were repeated with lines of half as many, and with a Fourier series that is smoother from one line to the next, each time with other random shifts. That changes the given tables of Seebeck coefficients and conductivities by 5% or less, with a coefficient's size taken as at least 86 μV/K and at most 500. Any that it changes by over 5%, or doesn't give, is null, as is an axis's coefficient wherever its conductivity is. So is any mass or power factor that rests on one, or itself changes by over 10%, or whose best doping isn't settled.", "The highest power factor is sought among the dopings of 10¹⁷ to 10²¹ per cm³ that give the coefficient the carriers' own sign, and leave the Fermi level within 0.5 eV of the gap. At 300, 600 and 900 K it is still rising at one of those limits."]}, "run_times": {"this_property": ["r²SCAN+SOC single point with band energies, 5 runs (24 atoms, 18 k-points): from 9 s (bands at 5 k-points) to 54 s (bands at 63 k-points) on 16 vCPUs (AMD EPYC), summing to 2.5 min.", "Gaussian-process model of a hybrid's correction to the bands, 3 runs: 1 to 2 s each on 4 vCPUs (AMD EPYC), summing to 4 s.", "HSE06+SOC single point with band energies, 3 runs (24 atoms, 8 k-points, light settings): from 98 s (bands at 9 k-points) to 2.5 min (bands at 12 k-points) on 32 vCPUs (AMD EPYC), summing to 6.1 min.", "r²SCAN+SOC single point with band energies, 4 runs (24 atoms, 18 k-points): from 70 s (bands at 90 k-points) to 2.2 min (bands at 89 k-points) on 16 vCPUs (Intel Xeon), summing to 6.9 min.", "BoltzTraP2, band interpolation and Boltzmann transport, 3 runs (24 atoms, 29 bands): from 25 s (234 irreducible k-points) to 42 s (458 irreducible k-points) on 4 vCPUs (AMD EPYC), summing to 1.7 min.", "Together these used 5.9 vCPU-hours."]}}